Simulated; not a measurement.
{"title": "Selective deposition: binding and first reactions of HfCpCl₃ [trichloro(cyclopentadienyl)hafnium] on a disordered RuO₂ layer on Ru(0001), with 3.8 OH per nm² (a model of ruthenium's native oxide)", "notation": "A star marks what is bound to the surface. Cp is cyclopentadienyl.", "series": [{"series": "Selective deposition: HfCpCl₃ [trichloro(cyclopentadienyl)hafnium] on each surface", "what_changes": "the surface"}, {"series": "Selective deposition: each precursor on a disordered RuO₂ layer on Ru(0001), with 3.8 OH per nm² (a model of ruthenium's native oxide)", "what_changes": "the precursor"}], "method": {"slab": "The slab has 3 atomic layers of the metal, of which the lowest is held at the bulk's places, under 16 formula units of RuO₂ that a learned potential cooled from 1400 K. r²SCAN+rVV10 chose the places of three split water molecules, and then relaxed shaken forms and the potential's annealed ones, until 60 further shakes gained under 0.02 eV. For this record DFT relaxed all but the 25 held atoms of the slab's 132 (Ru₉₁H₆O₃₅), in a periodic cell of 13.49 by 13.49 Å at 120° (1.57 nm²) that is 30 Å high.", "dft": "Plane-wave PAW DFT, with a cutoff of 540 eV (around which the plane waves fade out), the single k-point (0.25, 0.25), Gaussian smearing of 0.2 eV and a dipole correction. Each gas is one molecule in a box, at the same cutoff. Structures were converged on r²SCAN+rVV10's own forces, to 0.03 eV/Å unless a doubt says otherwise, by our optimiser, in which a learned potential only chooses the next point. Each energy is then a single point with a search for lower electronic states, magnetic ones included. The values in optB88-vdW, rev-vdW-DF2 and RPBE are such single points on r²SCAN+rVV10's structures, and not those methods' own minima or saddles. RPBE has no dispersion term, so can put a state that dispersion binds, as it does a large adsorbed molecule, far too high.", "search_for_poses": "Poses of the whole molecule were proposed by the learned potential PET-MAD-S 1.6.0, the learned potential PET-OMat-S 1.0.0 and another learned potential, from 320 starts and by brief heating. DFT relaxed 7 of the lowest. The bound state is the lowest that stayed whole, of those and of the reactions' own starts, and a lower one may exist.", "search_for_reactions": "The sorts of reaction were chosen by rule, from the molecule's groups and the face's sites. Each was searched with the potential PET-MAD (PET-MAD-S 1.6, learned from r²SCAN without spin), with D3(BJ) added, from many docked starts at a few sites of each kind and from the lowest poses, by climbing from half-made bonds and by driving them. DFT followed the likeliest paths of the likeliest sorts, going by their tops and by how firmly their products are held. A product is its own path's, and a lower one may lie at another site. A saddle has a negative curvature in DFT, and was followed down on both sides. No barrier was searched for between the gas, the bound state and a path's own start. A lower path, or another reaction altogether, may exist.", "warnings": "The optimiser's points go through the program's interface for dynamics, which can warn of a trajectory's energy whenever the search jumps to an unrelated structure. A real change of electronic state at a given structure shows against its single point, and is then listed as a doubt.", "states": "All of these are r²SCAN+rVV10's, unless a key names another method. An atom's number is its place in the cell, and a bonded neighbour is any atom within about 1.3 times the sum of the covalent radii, which at a saddle can be a mere contact. Energies count from the surface before the step, with any arriving gas far away. An imaginary wavenumber is from DFT's curvature along a direction that the optimiser's model gave, so its size is a lower limit. Atoms' moments are Hirshfeld's. Where a molecule has no bound empty level, its LUMO is a state of its box. A d band's centre is taken from 10 eV below the Fermi level to 5 eV above. The dipole is the whole cell's, and is positive where its positive end is on top. Lists of vibrations hold the other atoms still, and so can give a smaller imaginary one. Positions are those of the molecule and the atoms that hold it, with the vacuum along +z."}, "known_errors": ["This method's transition states missed our check against measurements: r²SCAN+rVV10 put 18 of 19, mostly of small molecules on silicon and metals, lower against the gas than experiments do, and was off by 0.38 eV on average (76% of their mean size, or 3.7 decades in a rate at 250 °C), and rev-vdW-DF2 by 0.30 eV (59%). A second check judged r²SCAN+rVV10's mean errors by pass marks that we fixed beforehand. Its measurements are mostly of small molecules, and its desorptions mostly of weakly bound ones, near 200 K. The 55 free-energy barriers to desorption from metals were 22% off, mostly too high, which passes, but is no better than guessing one value for all (rev-vdW-DF2 was 30% off, mostly too low, and misses). Without Au and Ag r²SCAN+rVV10's error is 32%, which would miss. The 31 on bare oxides and graphite were 18% off, which passes (rev-vdW-DF2 was 29% off, and misses). The 20 prefactors of desorption were 1.5 decades off, mostly too high, which only just passes, but is no better than guessing one value for all. The 16 free-energy barriers to a first reaction on metals were 26% off, mostly too low, which misses (rev-vdW-DF2 was 26% off, mostly too low, and misses). The 14 free-energy barriers to a layer's decomposition on metals were 51% off, mostly too high, which misses, and is no better than guessing one value for all (rev-vdW-DF2 was 50% off, and misses). The worst was four times too high, in a perfect layer that left its fragments no free site, and 3 more layers gave no value. The 10 chances that a precursor reacts at a collision were 4.2 decades off, too high in 8, which misses, and is no better than guessing one value for all (rev-vdW-DF2 was 4.0 decades off, too high in 8, and misses). About half of those references are our estimates from the dose that saturates a face, whereas the calculation is for its best site. The 12 chances that H₂ or CH₄ reacts at a collision with a metal were 1.6 decades off, too high in 12, which passes (rev-vdW-DF2 was 1.0 decades off, too high in 10, and passes). The 43 full layers' densities were 27% off, which misses. On metals the outcome was right for 42 of 43 molecules that react on heating, and 18 of 27 that leave whole, which misses. Another 5 of its slowest cases hadn't ended. No rate was checked for a precursor of Mo, Ru or Hf, on a native oxide, or for any precursor on a layer.", "In r²SCAN+rVV10, 39 bound states moved by 0.02 eV on average (1% of the binding), and by 0.2 eV at most. The tops of 34 fastest reactions moved by 0.11 eV (11% of the barrier): four were lower by 0.1 to 0.5 eV, and three were higher, the worst by 0.8 and 1.2 eV. Once a slower reaction's top fell by 0.5 eV, which made it the fastest. Both searches share their potentials and their rules for sites, so they can miss the same path.", "Outside the rates, energies are electronic ones, extrapolated to no smearing, with no zero-point, thermal or entropy terms and no spin–orbit coupling. They hold for this slab and coverage, and the slab's size wasn't varied for this case.", "The face is one ideal slab, without steps, defects or impurities other than any that its description names, and it carries one such molecule in each cell.", "These are calculated steps on ideal slabs, and no forecast of whether or where a film grows, even where the methods agree. A rule that we built on such steps called 22 of 50 published cases of selective deposition rightly (44%), where always saying “no selectivity” gets 25."], "doubts": ["Some of these results are doubtful; see the notes after them."], "binding": {"value": {"quantity": "adsorption energy, which is negative where it binds. With its sign turned it's the barrier to desorption, if none lies in the way of adsorption", "eV": {"r²SCAN+rVV10": -2.33, "optB88-vdW": -1.89, "rev-vdW-DF2": -1.59, "RPBE": 0.32}, "agreement": "The slab's 3 methods with dispersion agree on the sign, and span 0.74 eV, or 32% of r²SCAN+rVV10's value. RPBE, without dispersion, has the opposite sign to r²SCAN+rVV10."}, "relaxed_poses_above_the_lowest_in_r²SCAN+rVV10_eV": "0.00, 0.04, 0.42, 0.45, 0.46, 0.46, 1.14. These are the relaxations' own energies, before any search for a lower magnetic state.", "held_by": "2 bonds between its Hf and the face's O, 2 bonds between its Cl and the face's Ru and 2 hydrogen bonds between its Cl and the face's H", "shortest_distances_Å": {"its Hf to the face's O": 2.07, "its Cl to the face's Ru": 2.4, "its Cl to the face's H": 2.11}, "its_most_stretched_bond": "Hf–Cl, by 12%", "states": {"the surface alone": {"bonded_neighbours_Å": {"O111": "Ru118 1.87, Ru91 1.87", "Ru118": "O110 1.81, O111 1.87, O77 1.90, O113 1.98, O130 2.06"}, "bader_charges_e": {"O111": -0.8, "Ru118": 1.8}, "moments_muB": {"cell": -3.83, "O111": 0.0, "Ru118": -0.09}, "work_function_eV": 5.54, "d_band_centres_from_the_fermi_level_eV": {"Ru118": -1.68}, "cell's_moment_by_method_muB": {"r²SCAN+rVV10": 3.8, "rev-vdW-DF2": 0.0, "optB88-vdW": 0.0, "RPBE": 0.4}, "dipole_e_Å": -0.24}, "the free molecule": {"bonded_neighbours_Å": {"Hf133": "Cl146 2.33, Cl144 2.33, Cl145 2.33, C134 2.47, C137 2.48, C136 2.48, C135 2.48, C138 2.48", "Cl146": "Hf133 2.33"}, "bader_charges_e": {"Hf133": 2.33, "Cl146": -0.63}, "homo_lumo_gap_eV": {"r²SCAN+rVV10": 4.69}}, "the bound molecule": {"bonded_neighbours_Å": {"O111": "Ru91 1.98, Ru118 2.03, Hf133 2.07", "Ru118": "O110 1.84, O113 2.00, O77 2.00, O111 2.03, O130 2.08, Cl146 2.40", "Hf133": "O111 2.07, O130 2.41, Cl144 2.42, Cl145 2.53, Cl146 2.62, C138 2.48, C137 2.49, C136 2.50, C135 2.51, C134 2.52", "Cl146": "Ru118 2.40, Hf133 2.62"}, "bader_charges_e": {"O111": -1.1, "Ru118": 1.69, "Hf133": 2.42, "Cl146": -0.56, "sum over the atoms from the gas": 0.22}, "moments_muB": {"cell": -7.64, "O111": -0.18, "Ru118": -0.63, "Hf133": -0.02, "Cl146": -0.01}, "work_function_eV": 5.46, "dipole_e_Å": -0.17}}, "vibrations": {"method": "r²SCAN+rVV10, harmonic, with imaginary wavenumbers written as negative", "moving_atoms": "C5H7Cl3HfO2", "zero_point_energy_less_the_reactants_eV": 0.04, "wavenumbers_per_cm": [3674, 3436, 3254, 3237, 3234, 3223, 3210, 1474, 1464, 1395, 1394, 1286, 1154, 1091, 1086, 1042, 1033, 944, 942, 938, 863, 860, 857, 854, 849, 846, 752, 623, 621, 604, 591, 470, 453, 354, 330, 310, 294, 279, 276, 269, 261, 244, 199, 171, 161, 149, 126, 105, 103, 91, 61, 47, 45, 42]}, "positions_Å": "Ru76 8.48 -2.27 12.77; O77 11.99 1.20 12.20; Ru91 9.33 2.82 14.00; O110 13.71 3.00 13.91; O111 10.36 1.18 14.45; O113 11.02 3.70 13.67; Ru118 12.12 2.07 14.00; O130 12.75 0.15 14.48; Hf133 10.96 0.06 16.08; C134 10.16 -0.35 18.43; C135 9.96 1.02 18.16; C136 8.97 1.14 17.15; C137 8.58 -0.17 16.78; C138 9.33 -1.09 17.56; H139 10.87 -0.76 19.13; H140 10.46 1.84 18.65; H141 8.59 2.06 16.74; H142 7.87 -0.43 16.01; H143 9.28 -2.16 17.49; Cl144 12.81 -1.17 17.05; Cl145 10.28 -1.89 14.60; Cl146 12.15 2.37 16.38"}, "notes_on_the_binding": ["In optB88-vdW the atoms' moments differ much from r²SCAN+rVV10's in the surface alone and the bound molecule.", "In rev-vdW-DF2 the atoms' moments differ much from r²SCAN+rVV10's in the surface alone and the bound molecule.", "In RPBE the atoms' moments differ much from r²SCAN+rVV10's in the surface alone and the bound molecule."], "reactions": [{"sort": "exchange of its C₅H₅ with the face's O–H", "equation": "O–H* + HfCpCl₃ → O–HfCl₃* + CpH", "reacting_bonds": {"where_the_path's_search_began": "at an O atom bonded to two Ru, with the proton of a neighbour, an OH bonded to two Ru", "bonds_to_form": ["H131–C135", "Hf133–O111"], "bonds_to_break": ["O130–H131"], "bonds_free_to_break_or_stay": ["Hf133–C134", "Hf133–C135", "Hf133–C136", "Hf133–C137", "Hf133–C138"]}, "outcome": "One saddle was found on the path.", "doubts": ["Some of these results are doubtful; see the notes after them."], "values": [{"quantity": "barrier, from the bound molecule to the highest saddle", "eV": {"r²SCAN+rVV10": 1.13, "optB88-vdW": 1.02, "rev-vdW-DF2": 1.04, "RPBE": 1.13}, "agreement": "The slab's 3 methods with dispersion span 0.11 eV, or 10% of r²SCAN+rVV10's value."}, {"quantity": "energy of the highest saddle, from the reactants apart", "eV": {"r²SCAN+rVV10": -1.21, "optB88-vdW": -0.87, "rev-vdW-DF2": -0.55, "RPBE": 1.45}, "agreement": "The slab's 3 methods with dispersion agree on the sign, and span 0.66 eV, or 55% of r²SCAN+rVV10's value. RPBE, without dispersion, has the opposite sign to r²SCAN+rVV10."}, {"quantity": "reaction energy with all the products on the surface, from the reactants apart", "eV": {"r²SCAN+rVV10": -1.74, "optB88-vdW": -1.41, "rev-vdW-DF2": -1.03, "RPBE": 0.86}, "agreement": "The slab's 3 methods with dispersion agree on the sign, and span 0.71 eV, or 41% of r²SCAN+rVV10's value. RPBE, without dispersion, has the opposite sign to r²SCAN+rVV10."}, {"quantity": "reaction energy with the by-product in the gas, from the reactants apart", "eV": {"r²SCAN+rVV10": -0.82, "optB88-vdW": -0.52, "rev-vdW-DF2": -0.29, "RPBE": 0.54}, "agreement": "The slab's 3 methods with dispersion agree on the sign, and span 0.53 eV, or 65% of r²SCAN+rVV10's value. RPBE, without dispersion, has the opposite sign to r²SCAN+rVV10."}, {"quantity": "desorption energy of the by-product, which includes the surface's relaxation afterwards, with no barrier searched for", "eV": {"r²SCAN+rVV10": 0.91, "optB88-vdW": 0.89, "rev-vdW-DF2": 0.74, "RPBE": -0.32}, "agreement": "The slab's 3 methods with dispersion agree on the sign, and span 0.17 eV, or 19% of r²SCAN+rVV10's value. RPBE, without dispersion, has the opposite sign to r²SCAN+rVV10."}], "notes": ["In optB88-vdW the atoms' moments differ much from r²SCAN+rVV10's in the surface before the step, the path's start, the saddle, the path's end and the surface after the step.", "In rev-vdW-DF2 the atoms' moments differ much from r²SCAN+rVV10's in the surface before the step, the path's start, the saddle, the path's end and the surface after the step.", "In RPBE the atoms' moments differ much from r²SCAN+rVV10's in the surface before the step, the path's start, the saddle, the path's end and the surface after the step."], "states": [{"state": "the path's start", "is": "a minimum", "energy_eV": -2.24, "lengths_Å": {"H131–C135": 2.59, "Hf133–O111": 2.12, "O130–H131": 0.97, "Hf133–C134": 2.54, "Hf133–C135": 2.57, "Hf133–C136": 2.54, "Hf133–C137": 2.5, "Hf133–C138": 2.5}, "bonded_neighbours_Å": {"O111": "Ru91 1.98, Ru118 2.00, Hf133 2.12", "O130": "H131 0.97, Ru118 2.11, Ru94 2.28, Hf133 2.29", "H131": "O130 0.97", "Hf133": "O111 2.12, O130 2.29, Cl145 2.40, Cl144 2.49, Cl146 2.66, C138 2.50, C137 2.50, C136 2.54, C134 2.54, C135 2.57", "C134": "H139 1.08, C135 1.41, C138 1.41, Hf133 2.54", "C135": "H140 1.08, C134 1.41, C136 1.41, Hf133 2.57", "C136": "H141 1.08, C137 1.41, C135 1.41, Hf133 2.54", "C137": "H142 1.08, C136 1.41, C138 1.41, Hf133 2.50", "C138": "H143 1.08, C137 1.41, C134 1.41, Hf133 2.50"}, "bader_charges_e": {"O111": -1.08, "O130": -1.18, "H131": 0.59, "Hf133": 2.43, "C134": -0.14, "C135": -0.15, "C136": -0.16, "C137": -0.14, "C138": -0.15, "sum over the atoms from the gas": 0.26}, "moments_muB": {"cell": -7.05, "O111": -0.13, "O130": 0.0, "H131": 0.0, "Hf133": -0.01, "C134": 0.0, "C135": 0.0, "C136": 0.0, "C137": 0.0, "C138": 0.0}, "work_function_eV": 5.39, "dipole_e_Å": -0.11, "other_bonds_since_the_reactants": "Ru76–Cl144, Ru118–Cl146 and O130–Hf133 formed, and Ru91–O117 parted"}, {"state": "the saddle", "is": "a saddle", "energy_eV": -1.2, "lengths_Å": {"H131–C135": 1.33, "Hf133–O111": 2.0, "O130–H131": 1.31, "Hf133–C134": 3.16, "Hf133–C135": 3.49, "Hf133–C136": 3.26, "Hf133–C137": 2.65, "Hf133–C138": 2.59}, "angles_deg": {"O130–H131–C135": 161, "Hf133–C135–H131": 47, "C134–Hf133–O111": 141, "C135–Hf133–O111": 130, "C136–Hf133–O111": 134, "C137–Hf133–O111": 154, "C138–Hf133–O111": 166}, "imaginary_wavenumber_per_cm": 1059, "bonded_neighbours_Å": {"O111": "Ru91 2.00, Ru118 2.06, Hf133 2.00", "O130": "Ru118 2.07, Ru94 2.17, Hf133 2.13", "H131": "C135 1.33", "Hf133": "O111 2.00, O130 2.13, Cl145 2.37, Cl144 2.43, Cl146 2.65, C138 2.59, C137 2.65", "C134": "H139 1.08, C138 1.39, C135 1.44", "C135": "H140 1.08, H131 1.33, C136 1.44, C134 1.44", "C136": "H141 1.08, C137 1.38, C135 1.44", "C137": "H142 1.08, C136 1.38, C138 1.45, Hf133 2.65", "C138": "H143 1.08, C134 1.39, C137 1.45, Hf133 2.59"}, "bader_charges_e": {"O111": -1.11, "O130": -1.12, "H131": 0.41, "Hf133": 2.5, "C134": -0.05, "C135": -0.18, "C136": -0.03, "C137": -0.18, "C138": -0.21}, "moments_muB": {"cell": -6.5, "O111": -0.1, "O130": 0.01, "H131": 0.0, "Hf133": -0.01, "C134": 0.0, "C135": 0.0, "C136": 0.0, "C137": 0.0, "C138": 0.0}, "work_function_eV": 5.6, "dipole_e_Å": -0.29, "other_bonds_since_the_reactants": "Ru76–Cl144 and Ru118–Cl146 formed"}, {"state": "the path's end", "is": "a minimum", "energy_eV": -1.74, "lengths_Å": {"H131–C135": 1.09, "Hf133–O111": 1.98, "O130–H131": 2.45, "Hf133–C134": 3.08, "Hf133–C135": 3.52, "Hf133–C136": 3.26, "Hf133–C137": 2.79, "Hf133–C138": 2.67}, "bonded_neighbours_Å": {"O111": "Hf133 1.98, Ru91 1.99, Ru118 2.07", "O130": "Hf133 2.04, Ru118 2.04, Ru94 2.10", "H131": "C135 1.09", "Hf133": "O111 1.98, O130 2.04, Cl145 2.40, Cl144 2.44, Cl146 2.64, C138 2.67, C137 2.79", "C134": "H139 1.08, C138 1.36, C135 1.49", "C135": "H131 1.09, H140 1.10, C136 1.49, C134 1.49", "C136": "H141 1.08, C137 1.36, C135 1.49", "C137": "H142 1.08, C136 1.36, C138 1.47, Hf133 2.79", "C138": "H143 1.08, C134 1.36, C137 1.47, Hf133 2.67"}, "bader_charges_e": {"O111": -1.11, "O130": -1.08, "H131": 0.1, "Hf133": 2.51, "C134": -0.06, "C135": 0.0, "C136": -0.03, "C137": -0.13, "C138": -0.17}, "moments_muB": {"cell": -6.49, "O111": -0.1, "O130": 0.03, "H131": 0.0, "Hf133": -0.01, "C134": 0.0, "C135": 0.0, "C136": 0.0, "C137": 0.0, "C138": 0.0}, "work_function_eV": 5.34, "dipole_e_Å": -0.07, "other_bonds_since_the_reactants": "Ru76–Cl144, Ru118–Cl146 and O130–Hf133 formed"}, {"state": "the surface after the step", "is": "a minimum", "lengths_Å": {"Hf133–O111": 2.01}, "bonded_neighbours_Å": {"O111": "Ru91 1.98, Ru118 2.09, Hf133 2.01", "O130": "Hf133 1.93, Ru94 2.11, Ru118 2.13", "Hf133": "O130 1.93, O111 2.01, Cl145 2.36, Cl144 2.41, Cl146 2.59"}, "bader_charges_e": {"O111": -1.12, "O130": -1.09, "Hf133": 2.49}, "moments_muB": {"cell": -6.84, "O111": -0.13, "O130": 0.0, "Hf133": -0.01}, "work_function_eV": 5.99, "cell's_moment_by_method_muB": {"r²SCAN+rVV10": 6.8, "rev-vdW-DF2": 2.7, "optB88-vdW": 2.8, "RPBE": 2.9}, "dipole_e_Å": -0.63, "other_bonds_since_the_reactants": "Ru76–Cl144, Ru118–Cl146 and O130–Hf133 formed"}, {"state": "the leaving gas", "is": "a molecule of C₅H₆", "lengths_Å": {"H131–C135": 1.1}, "bonded_neighbours_Å": {"H131": "C135 1.10", "C134": "H139 1.08, C138 1.35, C135 1.50", "C135": "H140 1.10, H131 1.10, C134 1.50, C136 1.50", "C136": "H141 1.08, C137 1.35, C135 1.50", "C137": "H142 1.08, C136 1.35, C138 1.46", "C138": "H143 1.08, C134 1.35, C137 1.46"}, "bader_charges_e": {"H131": 0.03, "C134": -0.05, "C135": 0.02, "C136": -0.05, "C137": -0.04, "C138": -0.04}, "homo_lumo_gap_eV": {"r²SCAN+rVV10": 4.15}}], "vibrations_at_its_top": {"method": "r²SCAN+rVV10, harmonic, with imaginary wavenumbers written as negative", "moving_atoms": "C5H6Cl3HfO3", "zero_point_energy_less_the_reactants_eV": -0.15, "wavenumbers_per_cm": [3225, 3208, 3200, 3183, 3168, 1494, 1470, 1402, 1358, 1349, 1283, 1129, 1088, 1077, 1054, 1019, 1001, 963, 913, 877, 847, 843, 796, 774, 676, 661, 626, 601, 556, 454, 423, 407, 350, 343, 333, 292, 278, 260, 254, 201, 188, 174, 154, 140, 127, 113, 101, 89, 84, 81, 63, 55, 36, -1065]}, "positions_Å": {"the saddle": "Ru76 8.47 -2.26 12.77; Ru91 9.27 2.83 14.00; Ru94 13.29 -0.27 12.35; O111 10.31 1.15 14.27; Ru118 12.13 2.08 13.98; O130 12.84 0.19 14.43; H131 13.82 -0.28 15.16; Hf133 11.14 0.03 15.70; C134 13.51 -2.02 16.15; C135 14.46 -0.94 16.12; C136 14.06 -0.01 17.14; C137 12.86 -0.43 17.67; C138 12.51 -1.69 17.06; H139 13.53 -2.90 15.53; H140 15.47 -1.03 15.73; H141 14.57 0.91 17.38; H142 12.31 0.06 18.46; H143 11.67 -2.32 17.33; Cl144 10.18 -1.94 14.65; Cl145 9.53 0.13 17.43; Cl146 11.88 2.51 16.31", "the surface after the step": "Ru76 8.47 -2.27 12.76; Ru91 9.28 2.85 14.03; Ru94 13.32 -0.26 12.34; O111 10.28 1.17 14.34; Ru118 12.13 2.07 13.97; O130 12.90 0.12 14.36; Hf133 11.37 -0.03 15.53; Cl144 10.10 -1.94 14.78; Cl145 11.72 -0.89 17.70; Cl146 11.96 2.35 16.36"}, "notes_on_the_results": {"doubts": ["The single point of the saddle has a force of 0.25 eV/Å, where the run that made its structure had 0.03."]}}, {"sort": "scission of its Hf–Cl bond", "equation": "HfCpCl₃ → Hf(C₅H₅)Cl₂* + Cl*", "reacting_bonds": {"where_the_path's_search_began": "with the molecule's Hf brought to an OH bonded to two Ru, and its Cl to a Ru atom bonded to four O and one Ru", "bonds_to_break": ["Hf133–Cl145"], "pairs_that_the_search_drew_together": ["Hf133–O90", "Cl145–Ru79"]}, "outcome": "One saddle was found on the path. The product has a lower form, which a learned potential found and DFT relaxed, and the way to it wasn't calculated. The reaction energy is that form's.", "doubts": ["Some of these results are doubtful; see the notes after them."], "values": [{"quantity": "barrier, from the bound molecule to the highest saddle", "eV": {"optB88-vdW": 0.39, "rev-vdW-DF2": 0.43, "RPBE": 0.33}}, {"quantity": "energy of the highest saddle, from the reactants apart", "eV": {"optB88-vdW": -1.5, "rev-vdW-DF2": -1.16, "RPBE": 0.65}}, {"quantity": "reaction energy with all the products on the surface, from the reactants apart", "eV": {"r²SCAN+rVV10": -2.42, "optB88-vdW": -2.14, "rev-vdW-DF2": -1.82, "RPBE": -0.12}, "agreement": "The slab's 3 methods with dispersion agree on the sign, and span 0.60 eV, or 25% of r²SCAN+rVV10's value. RPBE, without dispersion, has the same sign as r²SCAN+rVV10."}], "notes": ["In optB88-vdW the atoms' moments differ much from r²SCAN+rVV10's in the surface before the step, the path's start, the saddle, the path's end and the settled product.", "In rev-vdW-DF2 the atoms' moments differ much from r²SCAN+rVV10's in the surface before the step, the path's start, the saddle, the path's end and the settled product.", "In RPBE the atoms' moments differ much from r²SCAN+rVV10's in the surface before the step, the path's start, the saddle, the path's end and the settled product."], "states": [{"state": "the saddle", "is": "a saddle", "lengths_Å": {"Hf133–Cl145": 2.66, "Hf133–O90": 2.43, "Cl145–Ru79": 2.73}, "imaginary_wavenumber_per_cm": 50, "bonded_neighbours_Å": {"Ru79": "O107 1.83, O105 1.91, O120 2.02, O86 2.08, Ru57 2.57, Ru62 2.66, Cl145 2.73", "O90": "H132 0.97, Ru106 2.10, Ru112 2.18, Hf133 2.43", "Hf133": "O124 2.17, O90 2.43, Cl146 2.44, Cl144 2.45, Cl145 2.66, C138 2.49, C137 2.49, C134 2.50, C135 2.51, C136 2.51", "Cl145": "Hf133 2.66, Ru79 2.73, Ru88 2.81"}, "bader_charges_e": {"Ru79": 1.33, "O90": -1.16, "Hf133": 2.43, "Cl145": -0.62, "sum over the atoms from the gas": 0.11}, "moments_muB": {"cell": -6.01, "Ru79": 0.41, "O90": 0.0, "Hf133": -0.01, "Cl145": -0.02}, "work_function_eV": 5.61, "dipole_e_Å": -0.29, "other_bonds_since_the_reactants": "Ru88–Cl145 and O124–Hf133 formed"}, {"state": "the settled product", "bonded_neighbours_Å": {"Ru79": "O107 1.83, O105 1.89, O120 2.01, O86 2.08, Ru62 2.61, Ru57 2.65", "O90": "H132 0.98, Ru106 2.10, Ru112 2.17, Hf133 2.55", "Hf133": "O124 2.10, O123 2.34, O90 2.55, Cl144 2.37, Cl146 2.46, C138 2.47, C137 2.48, C134 2.49, C136 2.49, C135 2.50", "Cl145": "Ru88 2.32"}, "bader_charges_e": {"Ru79": 1.32, "O90": -1.16, "Hf133": 2.44, "Cl145": -0.5}, "moments_muB": {"cell": -2.32, "Ru79": 0.57, "O90": 0.0, "Hf133": 0.0, "Cl145": -0.05}, "work_function_eV": 5.66, "dipole_e_Å": -0.33}], "notes_on_the_results": {"doubts": ["Its top has no imaginary vibration among the atoms that were moved, so it's very flat, or needs more of the face to move."]}}, {"sort": "exchange of its Cl with the face's O–H", "equation": "O–H* + HfCpCl₃ → O–Hf(C₅H₅)Cl₂* + HCl", "reacting_bonds": {"where_the_path's_search_began": "at an OH bonded to two Ru, with that group's own hydrogen, from a start that also touches an O atom bonded to two Ru", "bonds_to_form": ["H129–Cl144", "Hf133–O81"], "bonds_to_break": ["O81–H129"], "pairs_that_the_search_drew_together": ["Hf133–O107"], "bonds_free_to_break_or_stay": ["Hf133–Cl144"]}, "outcome": "One saddle was found on the path.", "doubts": ["Some of these results are doubtful; see the notes after them."], "values": [{"quantity": "barrier, from the bound molecule to the highest saddle", "eV": {"r²SCAN+rVV10": 1.76, "optB88-vdW": 1.48, "rev-vdW-DF2": 1.42, "RPBE": 1.76}, "agreement": "The slab's 3 methods with dispersion span 0.34 eV, or 19% of r²SCAN+rVV10's value."}, {"quantity": "energy of the highest saddle, from the reactants apart", "eV": {"r²SCAN+rVV10": -0.57, "optB88-vdW": -0.41, "rev-vdW-DF2": -0.17, "RPBE": 2.08}, "agreement": "The slab's 3 methods with dispersion agree on the sign, and span 0.40 eV, or 70% of r²SCAN+rVV10's value. RPBE, without dispersion, has the opposite sign to r²SCAN+rVV10."}, {"quantity": "reaction energy with all the products on the surface, from the reactants apart", "eV": {"r²SCAN+rVV10": -0.69, "optB88-vdW": -0.59, "rev-vdW-DF2": -0.33, "RPBE": 2.01}, "agreement": "The slab's 3 methods with dispersion agree on the sign, and span 0.36 eV, or 52% of r²SCAN+rVV10's value. RPBE, without dispersion, has the opposite sign to r²SCAN+rVV10."}, {"quantity": "reaction energy with the by-product in the gas, from the reactants apart", "eV": {"r²SCAN+rVV10": -0.65, "optB88-vdW": -0.37, "rev-vdW-DF2": -0.11, "RPBE": 1.26}, "agreement": "The slab's 3 methods with dispersion agree on the sign, and span 0.54 eV, or 83% of r²SCAN+rVV10's value. RPBE, without dispersion, has the opposite sign to r²SCAN+rVV10."}, {"quantity": "desorption energy of the by-product, which includes the surface's relaxation afterwards, with no barrier searched for", "eV": {"r²SCAN+rVV10": 0.04, "optB88-vdW": 0.22, "rev-vdW-DF2": 0.22, "RPBE": -0.75}, "agreement": "The slab's 3 methods with dispersion agree on the sign, and span 0.18 eV, about a value near zero. RPBE, without dispersion, has the opposite sign to r²SCAN+rVV10."}], "notes": ["Where two minima follow each other on the path, the saddle between them wasn't located. They can differ in conformation or in bonding.", "optB88-vdW's values are less sure, since the program warned of the surface after the step (changed order).", "In optB88-vdW the atoms' moments differ much from r²SCAN+rVV10's in the surface before the step, the path's start, the saddle, the path's end and the surface after the step.", "In rev-vdW-DF2 the atoms' moments differ much from r²SCAN+rVV10's in the surface before the step, the path's start, the saddle, the path's end and the surface after the step.", "In RPBE the atoms' moments differ much from r²SCAN+rVV10's in the surface before the step, the path's start, the saddle, the path's end and the surface after the step."], "states": [{"state": "the saddle", "is": "a saddle", "energy_eV": -0.57, "lengths_Å": {"H129–Cl144": 1.33, "Hf133–O81": 2.14, "O81–H129": 1.79, "Hf133–O107": 2.18, "Hf133–Cl144": 2.9}, "angles_deg": {"O81–H129–Cl144": 128, "Hf133–Cl144–H129": 74, "H129–O81–Hf133": 92, "Cl144–Hf133–O81": 66}, "imaginary_wavenumber_per_cm": 276, "bonded_neighbours_Å": {"O81": "Ru91 2.00, Ru121 2.05, Hf133 2.14", "O107": "Ru121 1.88, Ru79 1.97, Hf133 2.18", "H129": "Cl144 1.33", "Hf133": "O124 2.02, O108 2.07, O81 2.14, O107 2.18, C134 2.49, Cl146 2.73, Cl145 2.75, Cl144 2.90", "Cl144": "H129 1.33, Hf133 2.90"}, "bader_charges_e": {"O81": -1.06, "O107": -0.98, "H129": 0.43, "Hf133": 2.59, "Cl144": -0.41}, "moments_muB": {"cell": -2.45, "O81": -0.05, "O107": 0.04, "H129": 0.0, "Hf133": -0.01, "Cl144": 0.0}, "work_function_eV": 5.47, "dipole_e_Å": -0.18, "other_bonds_since_the_reactants": "Ru79–Cl145, Ru91–Cl146, O108–Hf133 and O124–Hf133 formed, and O87–Ru121, Hf133–C135, Hf133–C136, Hf133–C137 and Hf133–C138 parted"}, {"state": "the path's end", "is": "a minimum", "energy_eV": -0.69, "lengths_Å": {"H129–Cl144": 1.33, "Hf133–O81": 2.09, "O81–H129": 2.34, "Hf133–O107": 2.16, "Hf133–Cl144": 2.94}, "bonded_neighbours_Å": {"O81": "Ru91 1.97, Ru121 2.01, Hf133 2.09", "O107": "Ru121 1.88, Ru79 1.97, Hf133 2.16", "H129": "Cl144 1.33", "Hf133": "O108 2.04, O124 2.04, O81 2.09, O107 2.16, C134 2.45, Cl145 2.86, Cl146 2.90, Cl144 2.94", "Cl144": "H129 1.33, Hf133 2.94"}, "bader_charges_e": {"O81": -1.02, "O107": -0.98, "H129": 0.43, "Hf133": 2.59, "Cl144": -0.42}, "moments_muB": {"cell": -2.98, "O81": 0.0, "O107": 0.03, "H129": 0.0, "Hf133": -0.01, "Cl144": 0.0}, "work_function_eV": 5.51, "dipole_e_Å": -0.22, "other_bonds_since_the_reactants": "Ru79–Cl145, Ru91–Cl146, O108–Hf133 and O124–Hf133 formed, and O87–Ru121, Hf133–C136, Hf133–C137, Hf133–C138, Hf133–Cl145 and Hf133–Cl146 parted"}, {"state": "the surface after the step", "is": "a minimum", "lengths_Å": {"Hf133–O81": 2.13, "Hf133–O107": 2.23}, "bonded_neighbours_Å": {"O81": "Ru91 1.96, Ru121 1.99, Hf133 2.13", "O107": "Ru79 1.88, Ru121 1.92, Hf133 2.23", "Hf133": "O124 2.04, O108 2.08, O81 2.13, O107 2.23, Cl145 2.43, Cl146 2.78, C134 2.46"}, "bader_charges_e": {"O81": -0.96, "O107": -0.98, "Hf133": 2.59}, "moments_muB": {"cell": -2.94, "O81": -0.02, "O107": 0.0, "Hf133": -0.01}, "work_function_eV": 5.56, "cell's_moment_by_method_muB": {"r²SCAN+rVV10": 2.9, "rev-vdW-DF2": 0.4, "optB88-vdW": 0.1, "RPBE": 1.2}, "dipole_e_Å": -0.26, "other_bonds_since_the_reactants": "Ru91–Cl146, O108–Hf133 and O124–Hf133 formed, and Hf133–C136, Hf133–C137 and Hf133–C138 parted"}], "notes_on_the_results": {"doubts": ["By the path's start, Ru79–Cl145, O108–Hf133 and O124–Hf133 formed, and Hf133–Cl145 parted too. The energies include that.", "By the path's end, Ru91–Cl146 formed, and Hf133–Cl146 parted too. The energies include that.", "The single point of the path's end has a force of 0.37 eV/Å, where the run that made its structure had 0.02."]}}], "other_sorts_that_were_searched": [{"sort": "scission of one of its C–H bonds", "equation": "HfCpCl₃ → C₅H₄Cl₃Hf* + H*, by C–H scission", "outcome": "The potential ranked it behind those above, so DFT didn't follow it."}, {"sort": "scission of its Hf–C₅H₅ bond", "equation": "HfCpCl₃ → HfCl₃* + C₅H₅*", "outcome": "The potential ranked it behind those above, so DFT didn't follow it."}], "rates": {"about": "Rates are by transition-state theory, from each named method's energies on r²SCAN+rVV10's structures, with a value for each temperature. The spread is the range of the methods' logarithms. rev-vdW-DF2 and optB88-vdW are close kin, so their agreement shows little. Gases are ideal, with their translation, rigid rotation, symmetry number and spin. Calculated vibrations are r²SCAN+rVV10's harmonic ones, of the whole molecule and of the surface's light atoms that it engages. A small imaginary one counts as real, and any under 50 cm⁻¹ is raised to that. Estimated vibrations come from a rule of ours, which turns a gas's rigid motions into soft vibrations and is fitted to calculated ones, so their prefactors are only typical ones. On 919 calculated states, most of them outside that fit, it misses the free energy's thermal part by 12% on average (about 13-fold in a rate at 280 °C), and by far more with bulky ligands, so it's shifted to match a like calculated state where there is one. Every site is taken to cover 0.2 nm², to match the calculated one, to ignore its neighbours and to trap each molecule that strikes it while it's empty. Desorption follows from that by detailed balance. “At once” marks a constant over kT/h, about 10¹³ s⁻¹, where this theory fails and no spread is given. A reaction's rate is how fast an unreacted site is converted for good, if that were its only reaction. A product can fall back until its by-product leaves, or until a further step uses it up, which is assumed to take a second. Only the time that a site spends unreacted is counted, so a rate can exceed that step's. The rate includes the wait for a molecule, so it can't exceed the collisions, and methods that all reach that limit may still differ on the barrier. Tunnelling, other conformers and a weakly bound molecule's free gliding are left out, so the spread isn't the whole error. These are single steps on an ideal face, and not rates of growth.", "celsius": [150, 250, 350, 450], "gas_pressure_Pa": 10, "log10_collisions_with_a_site_per_second": [4.1, 4.1, 4.1, 4.0], "the_whole_molecule": {"vibrations": "calculated", "entropy_of_adsorption_J_per_mol_K_at_250_C_and_1_bar": -214, "desorption": {"log10_rate_constant_per_second": {"r²SCAN+rVV10": [-7.5, -2.4, 1.0, 3.5], "rev-vdW-DF2": [1.3, 4.7, 7.0, 8.6], "optB88-vdW": [-2.2, 1.9, 4.6, 6.6], "spread": [8.8, 7.1, 6.0, 5.1]}}, "log10_share_of_sites_taken_if_it_did_not_react": {"r²SCAN+rVV10": [0.0, 0.0, 0.0, -0.1], "rev-vdW-DF2": [0.0, -0.7, -3.0, -4.6], "optB88-vdW": [0.0, 0.0, -0.7, -2.5], "spread": [0.0, 0.7, 3.0, 4.5]}}, "reactions": [{"equation": "O–H* + HfCpCl₃ → O–HfCl₃* + CpH", "vibrations": "calculated", "over_its_transition_state_from_the_bound_molecule": {"log10_rate_constant_per_second": {"r²SCAN+rVV10": [1.8, 4.0, 5.5, 6.6], "rev-vdW-DF2": [2.8, 4.9, 6.2, 7.2], "optB88-vdW": [3.0, 5.0, 6.4, 7.3], "spread": [1.2, 1.0, 0.9, 0.7]}}, "log10_reverse_rate_constant_per_second": {"r²SCAN+rVV10": [7.4, 8.4, 9.0, 9.5], "rev-vdW-DF2": [8.1, 9.5, 9.9], "optB88-vdW": [7.3, 8.3, 9.4]}, "desorption_of_its_by_product": {"log10_rate_constant_per_second": {"r²SCAN+rVV10": [7.3, 9.1, 10.4, 11.2], "rev-vdW-DF2": [9.4, 10.8, 11.8, 12.4], "optB88-vdW": [7.6, 9.4, 10.5, 11.4], "spread": [2.1, 1.7, 1.4, 1.2]}}, "log10_chance_that_a_colliding_molecule_reacts_before_it_leaves": {"r²SCAN+rVV10": [0.0, 0.0, 0.0, 0.0], "rev-vdW-DF2": [0.0, -0.2, -0.9, -1.4], "optB88-vdW": [0.0, 0.0, 0.0, -0.1], "spread": [0.0, 0.2, 0.9, 1.4]}, "log10_rate_per_site_per_second_if_it_were_the_only_reaction": {"r²SCAN+rVV10": [1.4, 3.7, 4.0, 4.0], "rev-vdW-DF2": [2.8, 3.8, 3.2, 2.6], "optB88-vdW": [2.8, 4.0, 4.0, 4.0], "spread": [1.4, 0.3, 0.8, 1.4]}}, {"equation": "HfCpCl₃ → Hf(C₅H₅)Cl₂* + Cl*", "note": "By r²SCAN+rVV10 at 150 °C its product mostly falls back, so its rate rests on the assumed further step, and would be higher if that is quicker.", "vibrations": "calculated and estimated", "over_its_transition_state_from_the_bound_molecule": {"log10_rate_constant_per_second": {"rev-vdW-DF2": [9.4, 10.7, 11.1], "optB88-vdW": [9.9, 10.6, 11.0, 11.4]}}, "log10_rate_per_site_per_second_if_it_were_the_only_reaction": {"r²SCAN+rVV10": [0.7, 0.6, 0.4, 0.2], "rev-vdW-DF2": [2.5, 1.2, -1.4, -3.3], "optB88-vdW": [2.8, 2.2, 1.2, -1.0], "spread": [2.1, 1.6, 2.6, 3.5]}}, {"equation": "O–H* + HfCpCl₃ → O–Hf(C₅H₅)Cl₂* + HCl", "vibrations": "calculated and estimated", "over_its_transition_state_from_the_bound_molecule": {"log10_rate_constant_per_second": {"r²SCAN+rVV10": [-5.7, -2.1, 0.4, 2.2], "rev-vdW-DF2": [-1.7, 1.1, 3.1, 4.6], "optB88-vdW": [-2.4, 0.6, 2.7, 4.2], "spread": [4.0, 3.2, 2.7, 2.4]}}, "log10_rate_per_site_per_second_if_it_were_the_only_reaction": {"r²SCAN+rVV10": [-5.7, -2.1, 0.4, 2.1], "rev-vdW-DF2": [-1.8, 0.4, 0.1, -0.1], "optB88-vdW": [-2.4, 0.6, 2.0, 1.6], "spread": [3.9, 2.7, 1.9, 2.2]}}]}, "notes_on_the_results": {"doubts": ["This is one patch of 1.6 nm², whose sites differ from each other and from other patches', and it has many forms of much the same energy. Its thickness and oxygen content were set, and not calculated. In r²SCAN+rVV10 some of its Ru have weak moments, which weren't checked against a measurement.", "In r²SCAN+rVV10 the sizes of the face's moments grow by 4 μB in all under the bound molecule, and the binding includes that change.", "The single point of the bound molecule has a force of 0.27 eV/Å, where the run that made its structure had 0.02."]}, "run_times": ["placing of the adsorbate's starts, by geometry alone: 5 s on 4 vCPUs (Intel Xeon).", "relaxations with a learned potential, and not DFT, 2 runs (146 atoms): 1 to 44 s each on one shared H100.", "anneals by molecular dynamics, and relaxations with a learned potential, and not DFT, 5 runs (135 to 146 atoms): 41 to 86 s each on one shared H100.", "search for poses with the learned potential PET-MAD-S 1.6.0 and D3 (146 atoms): 1,213 s on 16 vCPUs (AMD EPYC).", "search for poses with the learned potential PET-OMat-S 1.0.0 and D3 (146 atoms): 843 s on 16 vCPUs (AMD EPYC).", "a run of the DFT code that needed more memory, 66 runs (132 to 146 atoms): 902 to 6,601 s each on 16 vCPUs (AMD EPYC, Intel Xeon).", "r²SCAN+rVV10 relaxation, with the learned potential PET-MAD choosing the steps, 11 runs (132 to 146 atoms): 624 to 3,374 s each on 32 vCPUs (AMD EPYC, Intel Xeon).", "r²SCAN+rVV10 single point, with a search for lower electronic states, 26 runs (132 to 146 atoms): 966 to 8,134 s each on 16 vCPUs (AMD EPYC, Intel Xeon).", "r²SCAN+rVV10 relaxation of a molecule in the DFT code, with the learned potential PET-MAD choosing the steps, 4 runs (2 to 14 atoms): 20 to 64 s each on 8 vCPUs (AMD EPYC, Intel Xeon).", "r²SCAN+rVV10 single point of a molecule in the DFT code, with a search for lower electronic states, 4 runs (2 to 14 atoms): 17 to 63 s each on 8 vCPUs (AMD EPYC, Intel Xeon).", "r²SCAN+rVV10 relaxation, with the learned potential PET-MAD choosing the steps, 7 runs (132 to 146 atoms): 84 to 160 s each on one H100.", "r²SCAN+rVV10 relaxation, with the learned potential PET-MAD choosing the steps (146 atoms): 1,547 s on 16 vCPUs (AMD EPYC).", "search for the step's paths with the learned potential PET-MAD and D3(BJ), 5 runs (146 atoms): 3,210 to 4,998 s each on 32 vCPUs (AMD EPYC).", "r²SCAN+rVV10 search for saddles and their ends in the DFT code, with the learned potential PET-MAD choosing the steps, 7 runs (146 atoms): 4,235 to 24,225 s each on 32 vCPUs (AMD EPYC, Intel Xeon).", "r²SCAN+rVV10 search for saddles and their ends in the DFT code, with the learned potential PET-MAD choosing the steps, 2 runs (146 atoms): 783 to 2,036 s each on one H100.", "rev-vdW-DF2 single point of a molecule in the DFT code, with a search for lower electronic states, 4 runs (2 to 14 atoms): 11 to 131 s each on 8 vCPUs (AMD EPYC, Intel Xeon).", "optB88-vdW single point of a molecule in the DFT code, with a search for lower electronic states, 4 runs (2 to 14 atoms): 10 to 129 s each on 8 vCPUs (AMD EPYC, Intel Xeon).", "RPBE single point of a molecule in the DFT code, with a search for lower electronic states, 4 runs (2 to 14 atoms): 6 to 38 s each on 8 vCPUs (AMD EPYC, Intel Xeon).", "rev-vdW-DF2 single point, with a search for lower electronic states, 4 runs (132 to 146 atoms): 652 to 1,857 s each on 16 vCPUs (AMD EPYC, Intel Xeon).", "optB88-vdW single point, with a search for lower electronic states, 4 runs (132 to 146 atoms): 840 to 1,769 s each on 16 vCPUs (AMD EPYC, Intel Xeon).", "RPBE single point, with a search for lower electronic states, 4 runs (132 to 146 atoms): 611 to 1,220 s each on 16 vCPUs (AMD EPYC).", "rev-vdW-DF2 single points on 4 structures in the DFT code, with a search for lower electronic states, 2 runs (146 atoms): 2,642 to 5,633 s each on 16 vCPUs (AMD EPYC).", "optB88-vdW single points on 4 structures in the DFT code, with a search for lower electronic states, 2 runs (146 atoms): 2,969 to 4,657 s each on 16 vCPUs (AMD EPYC).", "RPBE single points on 4 structures in the DFT code, with a search for lower electronic states, 2 runs (146 atoms): 3,580 to 4,701 s each on 16 vCPUs (AMD EPYC, Intel Xeon).", "rev-vdW-DF2 single points on 3 structures in the DFT code, with a search for lower electronic states (146 atoms): 2,427 s on 16 vCPUs (AMD EPYC).", "optB88-vdW single points on 3 structures in the DFT code, with a search for lower electronic states (146 atoms): 2,656 s on 16 vCPUs (AMD EPYC).", "RPBE single points on 3 structures in the DFT code, with a search for lower electronic states (146 atoms): 3,438 s on 16 vCPUs (AMD EPYC).", "rev-vdW-DF2 single points on 2 structures in the DFT code, with a search for lower electronic states (146 atoms): 3,177 s on 16 vCPUs (Intel Xeon).", "optB88-vdW single points on 2 structures in the DFT code, with a search for lower electronic states (146 atoms): 3,320 s on 16 vCPUs (AMD EPYC).", "RPBE single points on 2 structures in the DFT code, with a search for lower electronic states (146 atoms): 3,826 s on 16 vCPUs (Intel Xeon).", "r²SCAN+rVV10 force constants by finite differences in the DFT code, 45 runs (132 to 146 atoms): 1,183 to 4,943 s each on 32 vCPUs (AMD EPYC, Intel Xeon).", "r²SCAN+rVV10 force constants by finite differences in the DFT code, 2 runs (11 to 14 atoms): 276 to 839 s each on 8 vCPUs (AMD EPYC, Intel Xeon)."]}